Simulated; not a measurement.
{"formula": "WMnIr6", "space_group": "P4/mmm", "property": "orbital make-up of the electronic states", "method": {"name": "r²SCAN, with Löwdin's projections of the states", "program": "our DFT code", "known_error": "In our tests on 61 crystals, our DFT code and VASP agreed within 0.05 eV on a centre and 1 point on a share nine times in ten, but another choice of orbitals often changes a share by 10 to 60% of itself, and typically moves a centre by 0.1 eV, or by 0.3 for an early metal's d and 0.7 for a metal's p."}, "notes": ["Our DFT code projects the states on free atoms' orbitals, made orthogonal by Löwdin's method, and our own script averages over energy, so counts and shares are approximate.", "A shell's centre is the mean energy of the middle 80% of its filled states, over all its element's atoms, and its marks are the means around their 10% and 90% points. Its count includes its share of the bonds, so a formally empty shell has one too.", "Energies are from the Fermi level, and states are counted down to −12 eV, or −17 for W 5d. A shell may have gaps between its marks, so its centre is a mean and needn't be a level. Weight in a distant band can pull a mark far out, and the centre too.", "Densities of states are of both spins, and are converged to about 5%, except beside narrow peaks and in dips. Those at the Fermi level are averaged over about 0.1 eV, so beside a steep edge they take in its tail.", "The rest of the states lies in shells that aren't named, such as most elements' outer s, or in no orbital, as between the atoms. Most metals' empty p shells aren't projected on, so their neighbours' counts and shares take in part of that weight.", "These states are calculated without spin–orbit coupling, which would split Ir 5d and W 5d.", "The remaining notes are on the crystal's structure and ground state.", "r²SCAN can give a metal moments that are too large, or that the real one lacks, and can choose the wrong order."], "values": {"filled_shells": {"W 5d": {"electrons_per_atom": 4.8, "centre_eV": -3.88, "lower_mark_eV": -6.8, "upper_mark_eV": -1.0}, "Mn 3d": {"electrons_per_atom": 5.5, "centre_eV": -2.92, "lower_mark_eV": -5.4, "upper_mark_eV": -0.8}, "Ir 5d": {"electrons_per_atom": 7.9, "centre_eV": -3.59, "lower_mark_eV": -6.4, "upper_mark_eV": -0.9}}, "states_at_the_fermi_level_per_eV_per_atom": 0.57, "mean_states_per_eV_per_atom_in_ranges_from_the_fermi_level": {"−1.5 to 0 eV": 0.99, "−0.3 to 0 eV": 0.68, "0 to 0.3 eV": 0.53, "0 to 1.5 eV": 0.56}, "shares_at_the_fermi_level_percent": {"Ir 5d": 76, "Mn 3d": 9, "W 5d": 6, "the rest": 9}, "states_at_the_fermi_level_per_eV_per_atom_of_its_element": {"W 5d": 0.28, "Mn 3d": 0.41, "Ir 5d": 0.57}}, "structure": {"cell": {"a": 5.443, "c": 3.85}, "sites": [["W", "1a", 0, 0, 0], ["Mn", "1c", 0.5, 0.5, 0], ["Ir", "2f", 0, 0.5, 0], ["Ir", "4k", 0.2478, 0.2478, 0.5]], "relaxed_in": "r²SCAN", "starting_structure": "a calculated one from the Alexandria database"}, "ground_state": {"method": "r²SCAN", "program": "our DFT code", "energy_above_hull_meV_per_atom": 0, "magnetic_order": "ferromagnetic"}, "notes_on_the_results": {"notes": ["Within 1.5 eV of the Fermi level the density of states, per eV and atom and averaged over about 0.1 eV, is highest (1.29) at −1.30 eV. Within 1.5 eV of the Fermi level it is lowest (0.42) at +0.40 eV."]}, "run_times": {"this_property": ["Our DFT code, r²SCAN single point with density of states (8 atoms, 441 k-points, 2,448-point k-mesh for the density of states, spin-polarised): 38 s on 16 vCPUs (AMD EPYC)."]}}